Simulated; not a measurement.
{"film": "amorphous SnO₂", "defect": "an oxygen vacancy", "series": "Oxygen vacancies in amorphous SnO₂, from site to site", "method": "Plane-wave PAW DFT in our DFT code, at the one k-point (¼, ¼, ¼) and at the film's own fixed lattice. r²SCAN found the structures, with the middle of a smooth cutoff at 330 eV in the searches and then at 540 eV. HSE06, DD-PBE0 and HISS are single points at those structures, at 510 eV. DD-PBE0 has 1/ε∞ = 0.259 of exact exchange, by the film's calculated ε∞, and HISS is a double range-separated hybrid. An even number of electrons was relaxed without spin, and then tested for a lower magnetic state in r²SCAN, but in the hybrids only at saddles with a narrow gap. \"HSE06, relaxed\" is no single point, but has each structure converged again in HSE06. At each charge DFT relaxed starting structures about the site, and for a full shell that stayed there a learned potential proposed more. The lowest form at the site was taken, which needn't be the lowest in the cell. Where hops were searched, it then settled, step by step, into any lower minimum that it reaches with its electrons kept, either over less than 0.2 eV or, if that minimum is no hop away, by a way no higher than its lowest hop. Values are for the settled form unless they say otherwise. A vacancy lies at that O site of the perfect film which is left over when all O are matched to those by the least movement, so it can move while trapped electrons stay on some of the same metals. An ionised one often settles at another site, and its main level then includes that move. Annealing, which wasn't done, would let an ionised one find lower sites and the glass close up further about it, and so raise its levels. Where no other start held two electrons, some moved metals or an O by 1 to 3 Å to make room for them, and how fast such a form arises is unknown. A formation energy has the Fermi level at the conduction edge, counts O from ½O₂ and H from ½H₂ at rest, and has Kumagai and Oba's correction for a charge's images. A level (q/q′) is the Fermi level at which those charges tie. Levels are counted from the same method's conduction edge in the perfect cell, with its atoms at rest, so a negative one is in the gap and a positive one in the band. That edge is at Γ, from a 2×2×2 mesh. Electrons that spread over more than a quarter of the atoms are the band's, and give no value. Atoms' shares and charges, lengths and harmonic wavenumbers are r²SCAN's. A free energy adds the ideal gas and three modes for each atom that comes or goes, and no other change in the film's vibrations or edges. To see whether the glass itself had relaxed, each full shell's form was undone, with any missing O put back in the best of up to 25 holes. A form one hop away wasn't, and may include such a gain. It's the end of one of the lowest few hops, and others may end lower. A metal counts as bonded to O and to H within 2.6 and 2.35 Å for Sn. A bond to O is broken or made if it passes that by 0.15 Å on both sides. Coordinates are in Å from the O, the vacant site, the H or the middle of two H.", "film's_making": "The film is modelled by 6 cubic and periodic cells of 156 atoms, with no surface and no hydrogen of their own. They're fully oxidised (Sn at +4), so no cation dopes them, and they have no carriers. A learned potential cooled each from a melt, at 30 K/ps from 1,900 to 700 K, at no pressure. r²SCAN relaxed the cells to zero pressure, though a cube keeps a shear stress, mostly of 1 to 2 GPa, and aged them: it put a vacancy (neutral, and +2) or a proton at each O, or a hydride beside each metal atom, relaxed, undid that and relaxed again, and kept forms that were over 0.04 eV lower with no O–O or metal–metal bond. A wider search can still find lower ones. A sputtered or ALD film isn't made so, and its structure may differ.", "known_errors": "A random sample of defects was repeated, across some tens of amorphous oxides of In or Sn with various other cations. At the same structures, 34 r²SCAN levels differed in VASP by 0.03 eV, and 70 formation energies by 0.05 (root mean squares; 2 and 4% of the gap). From each method's conduction edge, 136 levels lay on average 0.53 eV higher in r²SCAN than in the RPA with G₀W₀'s edge, and 0.38 higher in HSE06 (20 and 14% of G₀W₀'s gap). DD-PBE0's and HISS's differed from the RPA's by 2 and 4% of it (root mean squares), though their gaps are 19 and 23% wider. None of those was a one-electron level, or that of a hydroxyl's own search. The following tests are of the same methods in amorphous In–Ga–Zn oxides, and not in this film. At 34 sites r²SCAN's search was repeated with twice the effort and another seed. Of their 60 forms, 49 kept their energy within 0.05 eV. Seven came out lower, by up to 0.4 eV (about 30% of r²SCAN's gap), and four higher, by up to 0.75. Forms in five compositions were relaxed again in cells eight times as large, in r²SCAN at the lower cutoff and with no new search. Some bare vacancies then gave their electrons to the band, and fell by 0.4 to 1.5 eV (30% of r²SCAN's gap or more), so the small cell can hold forms that a film wouldn't. They were all three neutral ones whose filled level lay within 0.3 eV of the conduction edge, three of 13 from there to 0.7, and seven of nine at +1 within 0.6, but none of 13 deeper forms. With electrons kept at the defect, 39 levels moved by 0.05 eV (root mean square; 4% of that gap), and 81 formation energies by 0.06, but 20 others, in which more than five atoms move over 0.5 Å, by 0.18 (15%). Where the ionised vacancy barely stays at its site, how far it settles depends on the search. ", "lab_check": "Nothing that this method gives for defects in this film has been checked against measurements. Against six measured amorphous oxides with Sn or Mg, HSE06's gaps were on average 31% too narrow, and HISS's and DD-PBE0's 12 and 15% off (root mean squares). What follows is of the same method in oxides of In, Ga and Zn alone. We found no measured thermodynamic level or formation energy of this defect in an amorphous film, so those and their trends with composition are unchecked. In crystalline ZnO, each method makes the vacancy deep, with no stable +1 charge, as is observed. Its filled level's depth there was 32% (1.0 eV) less than its absorption peak's energy in HSE06, which misses our bar of 0.8 eV, and 9 to 11% less in DD-PBE0 and HISS. With no bar set, 53 neutral vacancies' filled levels in amorphous InGaZnO₄ were compared with the mean optical depths of states in two sorts of transistor, which were put down to vacancies only by comparison with DFT. On average HSE06's were 17 and 31% too shallow, DD-PBE0's 36 and 13% too deep, and HISS's within 15%. HSE06's gap of amorphous InGaZnO₄ is 21% under measured ones, and DD-PBE0's and HISS's are 8 to 9% over.", "cell": {"atoms": "Sn52 O104", "side_Å": 12.62, "film's_density_g/cm³": 6.41}, "site": "cell 4, site 73 (Sn3), an O that was chosen at random, apart from its cell's others", "that_O_in_the_perfect_film": {"its_metals_(and_how_many_O_each_has)": "Sn at 2.00 Å (5 O), Sn at 2.13 Å (6 O), Sn at 2.16 Å (5 O)", "Bader_charge_e": -1.3, "electron's_potential_energy_over_the_mean_at_O_eV": 0.1, "atoms_within_3.5_Å_xyz": "O 0.00 0.00 0.00; Sn -0.93 -0.25 -1.75; Sn 1.53 1.47 -0.12; Sn -1.60 -0.53 1.35; O -2.54 -0.29 -0.42; O 0.04 -0.95 2.48; O 0.10 2.23 -1.45; O 2.50 0.04 -1.32; O 1.06 1.93 1.83; O 1.83 -2.33 0.10; O 2.74 0.22 1.20; O -0.25 -2.07 -2.34; O -1.95 1.14 2.18; O 0.43 0.22 -3.21; O -0.43 -3.31 0.41; Sn 1.63 0.23 2.96; Sn 0.95 -2.69 1.86; O -2.08 1.22 -2.49"}, "cell's_gap_eV": {"r²SCAN": 1.07, "HSE06": 2.07, "DD-PBE0": 2.85, "HISS": 3.06, "HSE06, relaxed": 2.15}, "calculated_static_permittivity_in_the_correction": 13.4, "charges": [{"charge": "+2", "starting_structures": "30, of which 6 went to another place or bonding", "film's_change": {"furthest_move": "O by 0.85 Å", "move_over_0.5_Å": "5 O and 1 Sn", "bonds_broken": "4 Sn–O", "bonds_made": "2 Sn–O"}, "atoms_within_3.5_Å_xyz": "Sn -0.78 -0.03 -1.70; O -0.02 1.74 -0.92; O 0.14 -0.90 1.77; O -2.19 -0.25 -0.23; Sn 1.83 1.62 -0.11; Sn -1.85 -0.64 1.67; O 2.54 0.05 -1.26; O 1.14 1.97 1.79; O -0.18 -1.88 -2.22; O 1.83 -2.32 0.04; O 2.79 0.24 1.22; O -1.44 0.92 2.66; Sn 1.51 0.21 2.86; O 0.56 0.38 -3.18; Sn 0.95 -2.77 1.77; O -0.45 -3.42 0.39; O -2.12 1.21 -2.48", "formation_energy_eV": {"r²SCAN": 2.17, "HSE06": 2.21, "DD-PBE0": 2.91, "HISS": 3.26, "HSE06, relaxed": 2.28}, "of_which_the_images'_correction_in_r²SCAN_eV": 0.37, "a_lower_form_one_hop_away": {"hop": "the vacancy moves", "barrier_in_r²SCAN_eV": 0.81, "formation_energy_eV": {"r²SCAN": 1.19, "HSE06": 1.27, "DD-PBE0": 1.97, "HISS": 2.31, "HSE06, relaxed": 1.41}}}, {"charge": "+1", "starting_structures": "3, of which 3 gave electrons to the conduction band", "no_form": "r²SCAN found none here, and the hybrids weren't tried."}, {"charge": "0", "starting_structures": "32, of which 3 gave electrons to the conduction band", "trapped_electrons": {"of_the_highest_filled_level": "Sn with 5 O has 26% (and gains 0.80 e), Sn with 5 O has 7% (and gains 0.23 e)", "closest_of_those_metals": "Sn–Sn at 3.11 Å, against 3.41 in the perfect film"}, "film's_change": {"furthest_move": "Sn by 0.54 Å", "move_over_0.5_Å": "1 Sn"}, "atoms_within_3.5_Å_xyz": "Sn -0.66 -0.10 -1.41; O 0.02 -0.89 2.01; Sn 1.65 1.57 -0.18; O -2.47 -0.34 -0.14; Sn -1.96 -0.63 1.74; O 0.15 2.32 -1.42; O 1.06 1.97 1.77; O 2.54 0.07 -1.34; O 1.77 -2.28 0.03; O 2.71 0.23 1.16; O -0.23 -1.98 -2.30; O -1.69 1.11 2.41; O 0.45 0.30 -3.19; Sn 1.53 0.24 2.88; O -2.07 1.19 -2.27; Sn 0.91 -2.72 1.77; O -0.48 -3.38 0.38", "trapped_electrons'_Kohn–Sham_level_eV": {"r²SCAN": -0.15, "HSE06": -0.55, "DD-PBE0": -1.24, "HISS": -0.96}, "formation_energy_eV": {"r²SCAN": 3.22, "HSE06": 3.04, "DD-PBE0": 3.09, "HISS": 3.54}}], "level_(+2/0)_from_the_conduction_edge_eV": {"r²SCAN": 0.53, "HSE06": 0.42, "DD-PBE0": 0.09, "HISS": 0.14}, "that_level_with_the_lower_forms_one_hop_away_eV": {"r²SCAN": 1.02, "HSE06": 0.89, "DD-PBE0": 0.56, "HISS": 0.62}, "stable_charge_at_the_conduction_edge,_before_any_hop": {"r²SCAN": "+2", "HSE06": "+2", "DD-PBE0": "+2", "HISS": "+2"}, "those_methods_agree_on_it": true, "notes": ["At charge 0, in r²SCAN, the highest filled level lies over the conduction edge or within 0.3 eV of it, so in a larger cell the band may take its electrons.", "At charge 0, relaxing in HSE06 led to another structure, with a move of 1.2 Å, so that has no value.", "At charge 0, r²SCAN's search found a way under 0.2 eV high on which it gives electrons to the conduction band."], "note_on_the_runs": "A run of rough relaxations has up to four, with the time of all and the steps of the longest.", "run_times": ["rough r²SCAN relaxations of a search, in our DFT code, 30 runs (155 to 156 atoms): 64 to 2,163 s each on 4 vCPUs (AMD EPYC, AMD EPYC 9755, Intel Xeon).", "relaxations with a learned potential, and not DFT, 2 runs (155 atoms): 7 s each on one shared H100.", "r²SCAN relaxation and single point, in our DFT code, 4 runs (155 to 156 atoms): 191 to 250 s each on 8 vCPUs (AMD EPYC, AMD EPYC 9755).", "single points in HSE06, DD-PBE0, HISS, with the search for lower states, in our DFT code, 3 runs (155 to 156 atoms): 34 to 36 s each on one H100.", "HSE06 relaxation and single point, in our DFT code, 3 runs (155 to 156 atoms): 19 to 22 s each on one H100.", "the molecule O₂ in each method, in our DFT code (2 atoms): 82 s on one H200.", "r²SCAN force constants by finite differences, in our DFT code (156 atoms): 211 s on 8 vCPUs (AMD EPYC 9755).", "single points in r²SCAN, HSE06, DD-PBE0, HISS, with the search for lower states, in our DFT code (156 atoms): 102 s on one H100.", "single points in HSE06, with the search for lower states, in our DFT code (156 atoms): 34 s on one H100."]}